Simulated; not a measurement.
{"formula": "PbZrO3", "space_group": "I4/mcm", "property": "elastic stiffness", "method": {"name": "r²SCAN, from the stresses under small strains with the atoms relaxed, at 0 K", "program": "dft", "known_error": "In our tests of r²SCAN on semiconductors and insulators without moments, the bulk modulus was typically 6% from the measured one (167 crystals), and the shear modulus 4%, mostly too high (57)."}, "notes": ["The values leave out spin–orbit coupling.", "The remaining notes are on the crystal's structure and ground state.", "The gap in r²SCAN is typically 20 to 30% too narrow, by our tests.", "With spin–orbit coupling a gap in r²SCAN is usually too narrow, so it needn't be nearer the real one than the gap without."], "caution": "Some of these results are doubtful; see the notes after them.", "structure": {"cell": {"a": 5.807, "c": 8.388}, "sites": [["Pb", "4b", 0, 0.5, 0.25], ["Zr", "4c", 0, 0, 0], ["O", "4a", 0, 0, 0.25], ["O", "8h", 0.1956, 0.6956, 0]], "relaxed_in": "r²SCAN", "starting_structure": "a calculated one from the Open Quantum Materials Database"}, "values": {"bulk_modulus_GPa": null, "shear_modulus_GPa": null, "young_modulus_GPa": null, "poisson_ratio": null, "elastically_stable": null, "elastic_constants_GPa": null, "density_g_per_cm3": 8.14}, "measured": ["Measured on PbZrO3 (Pbam): density 8.3 g/cm³."], "ground_state": {"method": "r²SCAN", "program": "dft", "energy_above_hull_meV_per_atom": 56, "magnetic_order": "none"}, "notes_on_the_results": {"notes": ["A strain of about 1% moves atoms by up to 0.31 Å, and that cell ends about 5 meV per atom below the relaxed crystal. So the crystal is unstable, or only a small barrier keeps it from a lower structure, and there are no reliable elastic constants. Atoms of the site O1, counting that element's sites in the structure's order, move furthest, one of them roughly along b, under the strain ε₂ = +1%, ε₅ = −1.5% (x along a and y in the plane of a and b).", "A linear fit to the stresses all the same gives, in GPa, C₁₁ = 262, C₁₂ = 110, C₁₃ = 117, C₃₃ = 340, C₄₄ = 45.4, C₆₆ = 98.5 (atoms relaxed under strains of about 1%, x along a and y in the plane of a and b). Hill's mean of those gives a bulk modulus of 171 GPa and a shear modulus of 68.4 GPa. These numbers may be far off, and don't count as results.", "That fit includes the lower structure's stress, so its numbers aren't this crystal's.", "The remaining notes are on the crystal's structure and ground state.", "Another structure of this formula, a measured one (COD 2003071) in space group Pbam, lies 22 meV per atom below the crystal."]}, "run_times": {"this_property": ["r²SCAN relaxation in a fixed cell for the elastic constants, 2 runs (10 atoms, 5×5×5 k-mesh, 7 steps): 11 to 14 s each on 16 vCPUs (AMD EPYC).", "r²SCAN relaxation in a fixed cell for the elastic constants, 2 runs (10 atoms, 5×5×5 k-mesh): 16 s (3 steps) and 19 s (4 steps) on 4 vCPUs (AMD EPYC).", "Together these used 9.0 vCPU-minutes."]}}